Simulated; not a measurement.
{"formula": "Zr2TiZnN", "space_group": "P4/mmm", "property": "magnetic ground state among collinear orders", "method": {"name": "r²SCAN", "program": "dft", "known_error": "On metals with no moment on V to Ni or in an f shell in our tests, it told rightly whether a magnet has a net moment or is an antiferromagnet in 4 of 7, gave moments to 7 of 18 that have no magnetic order, and made weak magnets' moments several times too large. Its competing phases and elements may have used any of our builds. Put on one zero, their energies agreed within 0.13 meV per atom in nine of ten, but about one magnetic run in fifty ended in another state."}, "notes": ["The moments are spins alone, and a site's is that within a sphere whose radius is about 0.4 of its atom's shortest bond.", "r²SCAN can give a metal moments that are too large, or that the real one lacks, and can choose the wrong order."], "caution": "Some of these results are doubtful; see the notes after them.", "values": {"magnetic_order": "ferromagnetic", "kind_of_order_is_decided_in_this_method": false, "net_moment_μB_per_formula_unit": 0.9, "magnetisation_T": 0.13, "site_moments_μB": {"Zr": 0.05, "Ti": 0.38}, "spin_polarisation_at_fermi_level_percent": -28, "list_of_orders": [{"order": "spins opposed in none of the Ti–Ti pairs at 4.03 Å and all at 4.49 Å", "energy_meV_per_magnetic_atom": -5.9}, {"order": "spins opposed in none of the Ti–Ti pairs at 4.03 Å and half at 4.49 Å", "energy_meV_per_magnetic_atom": -1.7}, {"order": "parallel spins", "energy_meV_per_magnetic_atom": 0}, {"order": "spins opposed in half of the Ti–Ti pairs at 4.03 Å and all at 4.49 Å", "energy_meV_per_magnetic_atom": 10.9}, {"order": "spins opposed in all of the Ti–Ti pairs at 4.03 Å and all at 4.49 Å", "energy_meV_per_magnetic_atom": 44}]}, "structure": {"cell": {"a": 4.491, "c": 4.023}, "sites": [["Zr", "2e", 0, 0.5, 0.5], ["Ti", "1a", 0, 0, 0], ["Zn", "1c", 0.5, 0.5, 0], ["N", "1b", 0, 0, 0.5]], "relaxed_in": "r²SCAN", "starting_structure": "a calculated one from the Alexandria database"}, "ground_state": {"method": "r²SCAN", "program": "dft", "energy_above_hull_meV_per_atom": 59}, "notes_on_the_results": {"notes": ["By their coarse meshes of k-points, the list's energies can be several meV off.", "The polarisation is averaged over about 0.1 eV, and is negative since it favours the minority spin.", "The magnetic order is undecided, since the lowest states are too close to rank with confidence. One of them has opposed spins and no net moment, and the values are for another. The pairs that N bridges at over 140° are Ti–N–Ti at 4.02 Å (180°).", "This is the lowest state found from eight collinear starts. The list's distances and energies, per Ti, are from rougher runs with fewer k-points, on the structure relaxed from parallel spins. With the two compared states relaxed and with the full k-points, the best other state lies 0.5 meV per Ti higher. The list leaves out further states, from +58 up."]}}